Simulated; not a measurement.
{"formula": "ScPdAg2", "space_group": "F-43m", "property": "optical response and colour of a metal", "method": {"name": "r²SCAN", "program": "dft", "known_error": "In our tests on 21 metals, its reflectance near 633 nm missed the measured one by 4 percentage points in the median, but by 19 to 28 in copper, TiN and AuAl₂, and in an earlier test by 38 in VN."}, "notes": ["The spectrum is that of independent particles, without local fields or spin–orbit coupling. The free electrons' damping isn't calculated, but taken as 0.1 eV. The transitions between bands are smeared by 0.1 eV, and their lifetimes, which would smooth peaks and dips, are left out.", "A reflectance is a flat surface's at normal incidence, and the colour is that of its mirror reflection in daylight. They and ε are means over polarisations. The film is free-standing and has that mean ε, and the sunlight is AM1.5G. The sphere is far smaller than the wavelength, and a value for a range is a mean over photon energy. The dip is the lowest clear local minimum from 390 to 750 nm, and its place is only rough.", "r²SCAN puts the filled d bands of Ag too high, so any transitions from them begin too low, in a true metal by some tenths of an eV.", "The lowest plasmon is taken as the first energy at which ε₁ rises through zero with an ε₂ under 2, or under 5 if that zero is sharp. The strongest peak of energy loss can lie far higher."], "structure": {"cell": {"a": 6.538}, "sites": [["Sc", "4a", 0, 0, 0], ["Pd", "4c", 0.25, 0.25, 0.25], ["Ag", "4b", 0.5, 0.5, 0.5], ["Ag", "4d", 0.75, 0.75, 0.75]], "relaxed_in": "r²SCAN", "starting_structure": "a calculated one from the Open Quantum Materials Database"}, "values": {"unscreened_plasma_energy_of_free_electrons_eV": 6.26, "lowest_plasmon_eV": 2.0, "interband_onset_eV": null, "width_of_clear_window_above_plasmon_eV": 0.0, "reflectance_percent": {"450 nm": 42, "550 nm": 27, "633 nm": 33, "650 nm": 50}, "permittivity_at_633_nm": {"ε1": -1.0, "ε2": 2.6}, "dip_in_reflectance": {"wavelength_nm": 600, "reflectance_percent": 18}, "interband_ε2": {"0.5 eV": 96, "0.75 eV": 26, "1 eV": 8.1, "1.25 eV": 3.7, "1.5 eV": 2.1, "2 eV": 2.3, "3 eV": 12, "5 eV": 5.2}, "plasmonic_quality_−ε1/ε2_at_633_nm": 0.38, "colour_CIELAB": {"L*": 60, "a*": 4, "b*": -18, "C*": 19}, "sunlight_absorbed_by_an_opaque_piece_percent": 34, "daylight_through_a_10_nm_film_percent": 57, "absorption_of_a_small_sphere_in_water_um2_per_um3": {"400 to 700 nm": 23, "700 to 1350 nm": 5.2}, "mean_interband_ε2_from_800_to_2500_nm": 21}, "ground_state": {"method": "r²SCAN", "program": "dft", "energy_above_hull_meV_per_atom": 80, "magnetic_order": "none"}, "notes_on_the_results": {"notes": ["With the transitions between bands, the lowest plasmon lies at 2.00 eV, where the mean ε₁ rises through zero and ε₂, with the free electrons' part, is 2.8. With such a loss a zero counts only if its width is under a fifth of its energy, and this one's width is 0.22 eV, which depends on the assumed damping.", "Up to 8 eV, the mean ε₂ of the transitions between bands has local peaks of 16 at 3.4 eV and 3.6 at 6.6 eV. It is already over 1 at 0.3 eV, the lowest energy that is looked at, so no onset is given. It is over 1 at the plasmon, so no clear window, in which it would stay under 1, opens there.", "Between 0.5 and 5 eV, a small sphere of it in water absorbs with its most prominent peak at 1.86 eV, where its cross-section for each volume is 81 μm² per μm³ and ε is −3.6 + 2.5i. By 5 eV that cross-section has risen further, to 101. The sphere's plasmon needs ε₁ near −3.5 and a small ε₂."]}, "run_times": {"this_property": ["r²SCAN single point with independent-particle optics (4 atoms, 1,024 k-points, 67 bands, k·p interpolation between the k-points): 24 s on 4 vCPUs (Intel Xeon)."]}}